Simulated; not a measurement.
{"formula": "C18H17FN2O", "space_group": "P-1", "property": "Bader charges", "method": {"name": "r²SCAN+rVV10, with Bader's analysis of the density", "program": "our DFT code", "known_error": "In our tests on over 100 crystals, our DFT code's and VASP's mean charges of an element differed by 0.01 e in the median, and by about 0.3 e at most, in perchlorates, where our DFT code's match a calculation with all the electrons."}, "notes": ["Sites are numbered by element in the order of the structure's list, and are given only where an element's atoms differ by 0.05 e or more.", "A Bader charge is not an oxidation state: in a salt it's usually smaller, and in an alloy it also counts how the atoms share the space.", "Our own script averages the atoms' charges, and gives any maximum of the density on a bond between two like atoms of a non-metal or metalloid to those atoms.", "The remaining notes are on the crystal's structure and ground state.", "In a crystal of molecules, the gap in r²SCAN+rVV10 was typically 35 to 45% narrower than by G₀W₀ in our tests."], "caution": "The crystal's structure or ground state is in some doubt; see the notes after the results.", "values": {"mean_charges_e": {"C": 0.2, "H": 0.06, "O": -1.16, "N": -1.3, "F": -0.7}, "charges_of_unlike_sites_e": {"C1": 0.52, "C2": -0.01, "C3": 0.02, "C4": -0.03, "C5": -0.01, "C6": 0.34, "C7": 0.35, "C8": 0.01, "C9": 0.45, "C10": 0.49, "C11": 0.0, "C12": 1.02, "C13": 0.01, "C14": 0.44, "C15": -0.03, "C16": -0.03, "C17": -0.01, "C18": 0.0, "H1": 0.1, "H2": 0.04, "H3": 0.07, "H4": 0.08, "H5": 0.03, "H6": 0.06, "H7": 0.01, "H8": 0.04, "H9": 0.03, "H10": 0.03, "H11": 0.06, "H12": 0.04, "H13": 0.03, "H14": 0.06, "H15": 0.08, "H16": 0.1, "H17": 0.09, "N1": -1.34, "N2": -1.27}, "mean_basin_volumes_Å3": {"C": 10.1, "H": 6.6, "O": 14.3, "N": 12.8, "F": 15.5}}, "structure": {"cell": {"a": 7.626, "b": 9.31, "c": 10.615, "alpha": 107.17, "beta": 87.83, "gamma": 91.67}, "sites": [["C", "2i", 0.0537, 0.1888, 0.1633], ["C", "2i", 0.0571, 0.097, 0.2458], ["C", "2i", 0.1451, 0.7613, 0.2054], ["C", "2i", 0.1998, 0.2789, 0.1517], ["C", "2i", 0.217, 0.3054, 0.61], ["C", "2i", 0.209, 0.0941, 0.3137], ["C", "2i", 0.1903, 0.8394, 0.3436], ["C", "2i", 0.2303, 0.4371, 0.7138], ["C", "2i", 0.2372, 0.8915, 0.8955], ["C", "2i", 0.2305, 0.784, 0.4452], ["C", "2i", 0.228, 0.6256, 0.4485], ["C", "2i", 0.2657, 0.0252, 0.5209], ["C", "2i", 0.29, 0.1719, 0.6177], ["C", "2i", 0.3176, 0.4339, 0.8247], ["C", "2i", 0.3486, 0.2749, 0.2216], ["C", "2i", 0.3561, 0.1817, 0.3025], ["C", "2i", 0.3802, 0.1752, 0.7313], ["C", "2i", 0.3947, 0.3056, 0.8354], ["H", "2i", 0.0564, 0.9688, 0.7393], ["H", "2i", 0.0077, 0.7738, 0.1851], ["H", "2i", 0.1446, 0.3063, 0.5246], ["H", "2i", 0.1706, 0.5403, 0.7112], ["H", "2i", 0.1692, 0.6416, 0.1839], ["H", "2i", 0.1936, 0.3498, 0.0874], ["H", "2i", 0.1379, 0.6116, 0.527], ["H", "2i", 0.2085, 1.0115, 0.9311], ["H", "2i", 0.186, 0.5479, 0.3557], ["H", "2i", 0.2246, 0.8031, 0.1356], ["H", "2i", 0.2842, 0.8629, 0.7927], ["H", "2i", 0.3364, 0.8655, 0.9561], ["H", "2i", 0.358, 0.5918, 0.4686], ["H", "2i", 0.4614, 0.3452, 0.2128], ["H", "2i", 0.4382, 0.0727, 0.7371], ["H", "2i", 0.4729, 0.1764, 0.3561], ["H", "2i", 0.464, 0.309, 0.9233], ["O", "2i", 0.0859, 0.8029, 0.909], ["N", "2i", 0.2135, 0.9946, 0.3927], ["N", "2i", 0.2761, 0.899, 0.5534], ["F", "2i", 0.3278, 0.5609, 0.9274]], "relaxed_in": "r²SCAN+rVV10", "starting_structure": "a measured one from the Crystallography Open Database"}, "ground_state": {"method": "r²SCAN+rVV10", "program": "our DFT code", "energy_above_hull_meV_per_atom": 213, "magnetic_order": "none"}, "notes_on_the_results": {"notes": ["The basins leave out 3% of the cell, where the density is under 0.001 electrons per bohr³.", "The remaining notes are on the crystal's structure and ground state.", "Its volume ends 8% smaller and its cell's a ends 6% shorter than in the measured structure from which it began. The calculation leaves out thermal and zero-point expansion."]}, "run_times": {"this_property": ["Our DFT code, r²SCAN+rVV10 single point with Bader charges (78 atoms, 60 k-points): 44 s on 16 vCPUs (AMD EPYC)."]}}